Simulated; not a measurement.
{"formula": "Ba2Pd6SiB", "space_group": "R-3m", "property": "relaxed structure and formation energy", "method": {"name": "r²SCAN", "program": "dft", "known_error": "On alloys and other crystals with few anions or none in our tests, it missed measured formation enthalpies by 0.05 eV per atom and volumes by 1.5% on average. Its competing phases and elements may have used any of our builds. Put on one zero, their energies agreed within 0.13 meV per atom in nine of ten, but about one magnetic run in fifty ended in another state."}, "notes": ["A learned potential took the relaxation's first steps, and DFT finished it. No distortion of lower symmetry was looked for, except any that an order of spins or orbitals brings, so the crystal may be unstable against one.", "The hull is built from a list of measured and predicted phases of these elements, in the same method. Most of those were relaxed by a learned potential and then loosely by DFT, which in a few left the potential's cell as it was.", "In our tests the cohesive energies of 22 transition metals missed by 0.4 eV per atom on average, and a compound carries its elements' errors in proportion.", "The states at the Fermi level are averaged over about 0.1 eV.", "Our list of phases has no other structure of this formula, so none was compared."], "structure": {"cell": {"a": 6.077, "c": 17.904}, "sites": [["Ba", "6c", 0, 0, 0.2804], ["Pd", "18h", 0.153, 0.847, 0.1083], ["Si", "3a", 0, 0, 0], ["B", "3b", 0, 0, 0.5]], "relaxed_in": "r²SCAN", "before_relaxation": {"source": "a calculated one from the Alexandria database", "space_group": "R-3m", "cell": {"a": 6.126, "c": 18.095}, "sites": [["Ba", "6c", 0, 0, 0.2805], ["Pd", "18h", 0.1538, 0.8462, 0.108], ["Si", "3a", 0, 0, 0], ["B", "3b", 0, 0, 0.5]]}}, "values": {"formation_energy_eV_per_atom": -0.587, "energy_above_hull_meV_per_atom": 50, "cohesive_energy_eV_per_atom": 4.54, "band_gap_eV": 0.0, "states_at_fermi_level_per_eV_per_atom": 0.54, "unenhanced_sommerfeld_coefficient_mJ_per_K2_per_mol_of_atoms": 1.27, "density_g_per_cm3": 8.28, "volume_Å3_per_atom": 19.09, "magnetic_order": "none", "dimensions_of_bonding": 3, "is_polar": false, "nearest_neighbours_Å": {"Pd–B": 2.17, "Pd–Si": 2.52, "Ba–Pd": 3.2}, "neighbours": {"Ba": "12 Pd (6 at 3.20, 3 at 3.46 and 3 at 3.48 Å), 3 Si at 3.63 Å, 1 B at 3.93 Å and 3 Ba at 3.99 Å [3 more B at 4.06 Å]", "Pd": "1 B at 2.17 Å, 1 Si at 2.52 Å, 4 Pd (2 at 2.79 and 2 at 2.82 Å) and 4 Ba (2 at 3.20, 1 at 3.46 and 1 at 3.48 Å) [2 more Pd at 3.29 Å]", "Si": "6 Pd at 2.52 Å and 6 Ba at 3.63 Å [icosahedron]", "B": "6 Pd at 2.17 Å [BPd₆ octahedron, angles 81 to 99°]"}, "lowest_mixture_of_other_formulas": [{"formula": "BaPd4Si", "space_group": "Pnma", "share_of_atoms": 0.6, "formation_energy_eV_per_atom": -0.672, "structure_is_by_analogy": true}, {"formula": "BaPd2", "space_group": "Fd-3m", "share_of_atoms": 0.214, "formation_energy_eV_per_atom": -0.648, "structure_is_from": "the Materials Project"}, {"formula": "BaB6", "space_group": "Pm-3m", "share_of_atoms": 0.1, "formation_energy_eV_per_atom": -0.503, "structure_is_from": "the Materials Project"}, {"formula": "BaPd4B", "space_group": "Pnma", "share_of_atoms": 0.086, "formation_energy_eV_per_atom": -0.524, "structure_is_from": "the Materials Project"}], "energy_above_that_mixture_meV_per_atom": 50}, "notes_on_the_results": {"notes": ["The formation energy is relative to bcc Ba, fcc Pd (ferromagnetic in r²SCAN, unlike the real metal; the moments lower that metal by about 10 meV per Pd atom), diamond Si and α-rhombohedral B.", "No lower state came from starting with parallel spins."]}, "run_times": {"relaxation_and_ground_state": ["The learned potential PET-MAD, first guess at the structure, which DFT may not use (10 atoms): 19 s on 4 vCPUs (AMD EPYC).", "r²SCAN single point, 5 runs (10 atoms): from 12 s (196 k-points, light settings) to 25 s (448 k-points) on 4 vCPUs (AMD EPYC), summing to 88 s.", "r²SCAN relaxation (10 atoms, 6×6×6 k-mesh, 7 steps): 14 s on 16 vCPUs (AMD EPYC).", "r²SCAN single point with band energies (10 atoms, 245 k-points, bands at 162 k-points): 18 s on 16 vCPUs (AMD EPYC).", "Together these used 16 vCPU-minutes."]}}